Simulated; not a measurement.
{"formula": "AgTeSe", "space_group": "P1", "property": "relaxed structure and formation energy", "method": {"name": "r²SCAN+rVV10", "program": "dft", "known_error": "On layered crystals in our tests, it missed measured formation enthalpies by 0.08 eV per atom and volumes by 1.9% on average. Its competing phases and elements may have used any of our builds. Put on one zero, their energies agreed within 0.13 meV per atom in nine of ten, but about one magnetic run in fifty ended in another state."}, "notes": ["The values with spin–orbit coupling rest on a further run, with no atom moved. All the others leave it out.", "The hull is built from a list of measured and predicted phases of these elements, in the same method. Most of those were relaxed by a learned potential and then loosely by DFT, which in a few left the potential's cell as it was.", "In our tests the cohesive energies of 22 transition metals missed by 0.4 eV per atom on average, and a compound carries its elements' errors in proportion.", "A label such as Ag1 counts that element's sites, in the structure's order.", "The formation energy is relative to fcc Ag, trigonal Te and trigonal Se.", "r²SCAN+rVV10 puts Cu's and Ag's filled d levels too high, so such a compound's gap is typically 0.6 to 1.1 eV too narrow, and can close."], "caution": "Some of these results are doubtful; see the notes after them.", "values": {"formation_energy_eV_per_atom": 0.038, "energy_above_hull_meV_per_atom": 110, "cohesive_energy_eV_per_atom": 2.75, "band_gap_eV": 0.35, "gap_is_direct": false, "least_direct_gap_eV": 0.45, "density_g_per_cm3": 5.82, "volume_Å3_per_atom": 29.92, "magnetic_order": "none", "formation_energy_with_spin_orbit_eV_per_atom": 0.042, "band_gap_with_spin_orbit_eV": 0.34, "least_direct_gap_with_spin_orbit_eV": 0.43, "dimensions_of_bonding": 2, "is_polar": true, "nearest_neighbours_Å": {"Ag–Se": 2.53, "Te–Se": 2.56}, "neighbours": {"Ag1": "2 Se at 2.56 and 2.66 Å, 1 Te at 2.74 Å and 1 Ag at 3.21 Å [AgSe₂Te, with angles of 109 and 138°; 1 more Te at 3.30 Å]", "Ag2": "2 Se at 2.53 and 2.74 Å, 2 Te at 2.70 and 3.47 Å and 1 Ag at 3.21 Å [AgSe₂Te₂, all to one side, with angles of 77 to 152°; 1 more Te at 3.78 Å]", "Te1": "1 Se at 2.56 Å, 2 Ag at 2.74 and 3.47 Å and 1 Te at 2.87 Å", "Te2": "1 Se at 2.56 Å, 1 Ag at 2.70 Å and 1 Te at 2.87 Å", "Se1": "2 Ag at 2.56 and 2.74 Å and 1 Te at 2.56 Å", "Se2": "2 Ag at 2.53 and 2.66 Å and 1 Te at 2.56 Å"}, "lowest_mixture_of_other_formulas": [{"formula": "Ag2Se", "space_group": "P2_12_12_1", "share_of_atoms": 0.5, "formation_energy_eV_per_atom": -0.125, "structure_is_from": "the Materials Project"}, {"formula": "Te2Se", "space_group": "C2", "share_of_atoms": 0.5, "formation_energy_eV_per_atom": -0.019, "structure_is_from": "our own calculations"}], "energy_above_that_mixture_meV_per_atom": 110}, "structure": {"cell": {"a": 6.091, "b": 5.914, "c": 6.514, "alpha": 105.29, "beta": 100.85, "gamma": 120.59}, "sites": [["Ag", "1a", 0, 0, 0], ["Ag", "1a", 0.4094, 0.6968, 0.2391], ["Te", "1a", 0.6636, 0.137, 0.8215], ["Te", "1a", 0.934, 0.4844, 0.3109], ["Se", "1a", 0.2255, 0.7601, 0.8561], ["Se", "1a", 0.9228, 0.924, 0.3716]], "relaxed_in": "r²SCAN+rVV10", "before_relaxation": {"source": "a calculated one from the Alexandria database", "space_group": "P1", "cell": {"a": 6.088, "b": 6.162, "c": 6.83, "alpha": 107.74, "beta": 96.96, "gamma": 119.58}, "sites": [["Ag", "1a", 0, 0, 0], ["Ag", "1a", 0.3636, 0.6675, 0.1601], ["Te", "1a", 0.691, 0.1567, 0.8388], ["Te", "1a", 0.9216, 0.4964, 0.2936], ["Se", "1a", 0.2279, 0.7709, 0.8224], ["Se", "1a", 0.867, 0.8992, 0.3347]]}}, "notes_on_the_results": {"notes": ["DFT reaches this structure both by itself and after a learned potential has taken the relaxation's first steps. No distortion of lower symmetry was looked for, except any that an order of spins or orbitals brings, so the crystal may be unstable against one.", "With a gap as narrow as this crystal's, r²SCAN+rVV10 can put the wrong valley lowest, as it does in Ge.", "The crystal's relaxation moved far from the starting structure.", "The strongest bonds, judged by their lengths, form layers, and the shortest contact between those is Te–Se at 3.17 Å.", "Another structure of this formula, one from Alexandria in space group R3m, lies 62 meV per atom below the crystal. That structure has a formation energy of −0.024 eV per atom and 27.5 Å³ per atom, and is listed with 3 atoms in its primitive cell. On its own mesh of k-points, that structure's gap is zero in r²SCAN+rVV10.", "No moments survive from a start with parallel spins.", "The band gap is indirect, from the zone-boundary point k = (0, 0.5, −0.5) to the zone-boundary point k = (0, 0.5, 0). The least direct gap lies at the zone-boundary point k = (0, 0.5, −0.5). Here k is in the reciprocal axes of the conventional cell.", "Spin–orbit coupling changes the gap by at most a third, and on average narrows the direct gaps by under a third of the least one, so the bands are taken not to be inverted by it."]}, "run_times": {"relaxation_and_ground_state": ["The learned potential PET-MAD, first guess at the structure, which DFT may not use (6 atoms): 17 s on 4 vCPUs (AMD EPYC).", "r²SCAN+rVV10 single point, 3 runs (6 atoms): from 28 s (80 k-points) to 40 s (4×4×4 k-mesh, spin-polarised) on 4 vCPUs (Intel Xeon), summing to 1.8 min.", "r²SCAN+rVV10 single point, 2 runs (6 atoms, 288 k-points): 16 s each on 16 vCPUs (Intel Xeon).", "r²SCAN+rVV10 relaxation, 4 runs (6 atoms): from 13 s (4×4×4 k-mesh, 7 steps) to 47 s (5×5×5 k-mesh, 13 steps) on 16 vCPUs (Intel Xeon), summing to 1.9 min.", "r²SCAN+rVV10 single point with band energies, 2 runs (6 atoms, 150 k-points): 21 s (bands at 53 k-points) and 27 s (bands at 375 k-points) on 16 vCPUs (Intel Xeon).", "r²SCAN+rVV10+SOC single point with band energies, 2 runs (6 atoms, 80 k-points): 24 s (bands at 13 k-points) and 29 s (with a search for the band edges over many further k-points) on 16 vCPUs (Intel Xeon).", "Together these used 74 vCPU-minutes."]}}